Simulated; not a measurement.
{"formula": "Ta5GaGe2", "space_group": "I4/mcm", "property": "optical response and colour of a metal", "method": {"name": "r²SCAN", "program": "dft", "known_error": "In our tests on 21 metals, its reflectance near 633 nm missed the measured one by 4 percentage points in the median, but by 19 to 28 in copper, TiN and AuAl₂, and in an earlier test by 38 in VN."}, "notes": ["The spectrum is that of independent particles, without local fields or spin–orbit coupling. The free electrons' damping isn't calculated, but taken as 0.1 eV. The transitions between bands are smeared by 0.1 eV, and their lifetimes, which would smooth peaks and dips, are left out.", "A reflectance is a flat surface's at normal incidence, and the colour is that of its mirror reflection in daylight. They and ε are means over polarisations. The film is free-standing and has that mean ε, and the sunlight is AM1.5G. The sphere is far smaller than the wavelength, and a value for a range is a mean over photon energy.", "The lowest plasmon is taken as the first energy at which ε₁ rises through zero with an ε₂ under 2, or under 5 if that zero is sharp. The strongest peak of energy loss can lie far higher. Over 8 eV ε₁ often grazes zero, so the plasmon can be many eV wide, and another zero could have counted. Its energy hasn't been tested against measurement."], "structure": {"cell": {"a": 10.134, "c": 5.136}, "sites": [["Ta", "4b", 0, 0.5, 0.25], ["Ta", "16k", 0.0755, 0.2226, 0], ["Ga", "4a", 0, 0, 0.25], ["Ge", "8h", 0.1657, 0.6657, 0]], "relaxed_in": "r²SCAN", "starting_structure": "a guess, made by putting other elements into a structure that a learned potential had relaxed, and scaling its cell"}, "values": {"unscreened_plasma_energy_of_free_electrons_eV": 3.05, "least_unscreened_plasma_energy_over_polarisations_eV": 2.75, "polarisation_of_plasmon_and_onset": "along c", "lowest_plasmon_eV": 20.7, "interband_onset_eV": null, "reflectance_percent": {"450 nm": 48, "550 nm": 52, "633 nm": 52, "650 nm": 52}, "permittivity_at_633_nm": {"ε1": 7.2, "ε2": 23}, "interband_ε2": {"0.5 eV": 54, "0.75 eV": 38, "1 eV": 29, "1.25 eV": 27, "1.5 eV": 24, "2 eV": 23, "3 eV": 17, "5 eV": 12}, "colour_CIELAB": {"L*": 77, "a*": 0, "b*": 3, "C*": 3}, "sunlight_absorbed_by_an_opaque_piece_percent": 46, "daylight_through_a_10_nm_film_percent": 21, "width_of_hyperbolic_range_eV": 0.0, "absorption_of_a_small_sphere_in_water_um2_per_um3": {"400 to 700 nm": 12, "700 to 1350 nm": 4.8}, "mean_interband_ε2_from_800_to_2500_nm": 33}, "ground_state": {"method": "r²SCAN", "program": "dft", "energy_above_hull_meV_per_atom": 24, "magnetic_order": "none"}, "notes_on_the_results": {"notes": ["The free electrons' plasma energy is 3.05 eV (2.8 across c and 3.6 along c). The plasmon is given for light polarised along c, where the crystal conducts best. That polarisation's ε₁ first rises through zero at 1.01 eV, but with an ε₂ of 33 that is too damped to count as a plasmon. The lowest zero that is sharp, or has little loss, is the plasmon at 20.70 eV.", "For light polarised along c, the ε₂ of the transitions between bands is already over 1 at 0.3 eV, the lowest energy that is looked at, so no onset is given. A clear window, in which it stays under 1 just above the plasmon, is looked for only where the plasmon lies under 5 eV.", "The absorption of a small sphere of it in water has no strong, clear peak between 0.5 and 5 eV, but rises to 40 μm² per μm³ by 5 eV. The sphere's plasmon needs ε₁ near −3.5 and a small ε₂.", "From 4.06 eV to 5.26 eV, ε₁ is negative for one polarisation and positive for another, and that is the widest of several such stretches. But to count as hyperbolic it has to be larger in size than ε₂ in both, and no such range is 0.05 eV wide. Within that stretch it comes nearest at 4.35 eV, where ε is 2.2 + 13i across c and −2.5 + 14i along c.", "The remaining notes are on the crystal's structure and ground state.", "The crystal lies 24 meV per atom above another structure of this formula, one built by analogy with a form of Ta₅GaB₂, in space group I4/mcm too but with its atoms arranged differently.", "Spin–orbit coupling takes the ground state's density of states at the Fermi level from 0.63 to 0.49 per eV per atom."]}, "run_times": {"this_property": ["r²SCAN single point with independent-particle optics (16 atoms, 320 k-points, 80-point k-mesh for the optics, 237 bands, k·p interpolation between the k-points): 67 s on 4 vCPUs (AMD EPYC)."]}}